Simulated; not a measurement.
{"formula": "Cd2GeSiP4", "space_group": "I-4", "property": "point defect", "of": {"defect": "Ge vacancy"}, "method": {"name": "r²SCAN supercell at one k-point, searched from several starting structures in PBEsol, corrected for its size, and set against HSE06's band edges", "program": "VASP 6.6.1, with our DFT code for the band edges and the permittivity, and pydefect 0.10.1 for the correction", "known_error": "This sort of defect wasn't checked systematically, but donors' levels deeper than 0.1 eV were 0.4 eV from measured ones on average, and anion vacancies' 0.6 eV; formation energies were 0.5 eV off for Schottky and Frenkel pairs, nearly all in halides, and a like calculation of neutral oxygen vacancies was 0.8 eV off."}, "notes": ["Charges from +4 to −4 were calculated, in a supercell of 48 atoms whose images lie 10.5 Å apart. There, at one mean-value k-point, away from Γ, VASP relaxed 55 defect structures with PBEsol, and then, with r²SCAN, the best at each charge that the defect held. A relaxation stops, often at its first step in the second functional, once it is predicted to gain under 4 meV more in the first or 8 meV in the second, and that gain is counted. One that runs out of steps may have up to 50 meV left. The size correction (after Kumagai and Oba) uses a static permittivity of 12.5 to 12.8 by axis.", "At a charge of −2 or above, the vacancy's holes can bond the anions around it in many ways. So further starting structures brought those anions together, or moved one towards the empty site. The most promising new structures, if any, were also relaxed in r²SCAN, and count where it finds them clearly lower. A still lower one isn't ruled out.", "The remaining notes are on the crystal's structure and ground state.", "The gap in r²SCAN is typically 20 to 30% too narrow, by our tests."], "caution": "Some of these results are doubtful; see the notes after them.", "values": {"host_band_gap_eV": 2.08, "stable_charges": null, "transition_levels": [{"charges": "+2/+1", "above_valence_band_eV": 0.62, "below_conduction_band_eV": 1.47}, {"charges": "+1/0", "above_valence_band_eV": 0.63, "below_conduction_band_eV": 1.45}, {"charges": "0/-1", "above_valence_band_eV": 1.61, "below_conduction_band_eV": 0.48}, {"charges": "-1/-2", "above_valence_band_eV": null, "below_conduction_band_eV": null}, {"charges": "-2/-3", "above_valence_band_eV": null, "below_conduction_band_eV": null}, {"charges": "-3/-4", "above_valence_band_eV": 1.67, "below_conduction_band_eV": 0.42}], "formation_energy_with_fermi_level_at_valence_band_top_eV": {"+3": 1.51, "+2": 1.0, "+1": 1.62, "0": 2.25, "-1": 3.86, "-2": null, "-3": 7.16, "-4": 8.82}, "formation_energy_with_fermi_level_in_mid_gap_eV": 2.25, "growth_for_these_energies": {"favours_the_defect": "most", "chemical_potentials_from_elements_at_0_K_eV": {"Ge": -0.07}, "in_equilibrium_with": ["solid CdSiP₂ from the Materials Project", "solid CdP₂ from the Materials Project"]}, "opposite_growth": {"chemical_potentials_from_elements_at_0_K_eV": {"Ge": 0.0}, "in_equilibrium_with": ["elemental Ge"], "adds_to_formation_energy_eV": 0.07}, "unpaired_electrons": {"+2": 0, "+1": 1, "0": 0, "-1": 1, "-2": 0, "-3": 1, "-4": 0}, "capture_of_a_carrier": {"charge_before": 1, "captures": "electron", "zero_phonon_line_eV": 1.45, "relaxation_energy_eV": 0.57, "mean_phonon_energy_meV": 22, "huang_rhys_factor": null, "classical_barrier_to_nonradiative_capture_eV": 0.34, "emission_peak_if_radiative_eV": 0.88, "emission_width_at_300_K_eV": 0.42}}, "structure": {"cell": {"a": 5.728, "c": 10.65}, "sites": [["Cd", "2a", 0, 0, 0], ["Cd", "2c", 0, 0.5, 0.25], ["Ge", "2b", 0, 0, 0.5], ["Si", "2d", 0, 0.5, 0.75], ["P", "8g", 0.2101, 0.2561, 0.628]], "relaxed_in": "r²SCAN", "starting_structure": "a calculated one from the Open Quantum Materials Database"}, "ground_state": {"method": "r²SCAN", "program": "our DFT code", "energy_above_hull_meV_per_atom": 0, "magnetic_order": "none"}, "notes_on_the_results": {"notes": ["Aligned by the mean electrostatic potential, HSE06's valence-band top lies 0.28 eV below r²SCAN's, and its conduction-band bottom 0.18 eV above r²SCAN's, whose gap is 1.63 eV with the supercell's settings. Unless it is said below, a deep level stays put while those edges move, so its depth changes by that edge's shift.", "At a charge of −4, its 4 nearest P (at first 2.34 Å away) move about 0.2 Å inwards. At a charge of −3, with one unpaired electron and 60% of the atoms' spin on two P, its 4 nearest P (at first 2.34 Å away) move about 0.15 Å inwards. At a charge of −1, with one unpaired electron and 43% of the atoms' spin on two Cd and one Si, one P atom nearby moves 2.3 Å, into the empty site, and then has 3 P at 2.23 to 2.26 Å. At a charge of 0, one P atom nearby moves 2.3 Å, into the empty site, and then has 3 P at 2.24 Å. At a charge of +1, with one unpaired electron and 42% of the atoms' spin on one Si, one P atom nearby moves 2.3 Å, into the empty site, and then has 3 P at 2.24 Å.", "At a charge of +1 the defect can capture an electron from the conduction-band bottom, which frees 1.45 eV. The atoms then move, by 14.6 amu^½ Å in mass-weighted distance, and give 0.57 eV to phonons, so the emission peaks at 0.88 eV. Of that relaxation, 0.03 eV is the correction for the cell's size, mostly for the ions' polarisation beyond it. The motion and its forces are only those within the cell. By the forces that set off that motion, the phonons' mean energy is 22 meV, and so the Huang–Rhys factor is 25. That makes the band 0.27 eV wide at half its height in the cold, and 0.42 eV at 300 K. The two states' parabolas cross 0.34 eV up, which is the classical barrier to capture without light. Any error in HSE06's gap passes into these energies. Stiff modes rule the phonons' mean energy, and far softer ones the atoms' motion, so that Huang–Rhys factor can't be trusted. In our tests in GaN, this method's emission peaks were 0.15 to 0.9 eV too low.", "The closed shell at a charge of −2 came out unstable beside a stable open one, from whose structure it wasn't started. So a lower form or spin of it may have been missed, and its energy and levels aren't settled.", "These numbers aren't settled, and are only for information. The charges that came out stable are +2, +1, 0, −1, −3 and −4. With the Fermi level at the valence-band top, the formation energy came out at 5.67 eV at a charge of −2. Counted from the valence-band top, the runs put the level (−1/−3) at 1.65 eV.", "With the Fermi level at the valence-band top, the formation energy is 2.31 eV at a charge of +4. By these runs that charge is never stable, and in a larger cell the defect may not keep it.", "The size correction reaches 3.0 eV, so the energy at a charge of −3 and −4 is less sure. The charge +1 is stable by only 0.01 eV, which is within this method's error, so it may not be stable at all. Its structure at a charge of +2 and −2 isn't described here, and may differ by bonds that are broken or made. At a charge of −1, 0 and +1 it has in effect become P on Ge's site beside a vacancy of P. No barrier to that change was calculated, so a plain vacancy may persist, with other levels. Only the nearest neighbours are listed, so longer bonds may be left out."]}, "run_times": {"this_property": ["Our DFT code, r²SCAN single point (8 atoms, 4×4×4 k-mesh): 10 s on 4 vCPUs (AMD EPYC).", "Our DFT code, HSE06 single point with band energies (8 atoms, 4×4×4 k-mesh, bands at 1 k-point): 28 s on 16 vCPUs (AMD EPYC).", "Our DFT code, r²SCAN single point with band energies (8 atoms, 5×5×5 k-mesh, bands at 4 k-points): 7 s on 4 vCPUs (AMD EPYC).", "Our DFT code, r²SCAN DFPT Γ-point phonons, permittivity and Born charges with their ground state (8 atoms, 5×5×5 k-mesh, further k-points of its own for the field's response): 30 s on 16 vCPUs (AMD EPYC).", "pydefect, finite-size charge corrections, 57 runs: 2 to 3 s each on 4 vCPUs, summing to 2.0 min.", "Its runs, timed or not, include those on the perfect crystal, and any on an element, but not those behind its hull of competing phases."]}}